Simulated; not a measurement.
{"formula": "Ag2CdSiSe4", "space_group": "I-42m", "property": "doping limits", "method": {"name": "r²SCAN+rVV10 supercells of the charged native defects, at one k-point, corrected for their size, and set against HSE06's band edges", "program": "VASP 6.6.1, with our DFT code for the band edges and the permittivity, and pydefect 0.10.1 for the correction", "known_error": "Where two crystals' limits differed by 0.75 eV or more, the one with the lower value had reached the higher measured carrier density in 26 of 26 p-type pairs, mostly against three oxides, and 36 of 47 n-type ones, and in wide gaps the limits can be too hopeful by 0.7 eV or more."}, "notes": ["A limit is the Fermi level at which the first of these native defects costs nothing, and says nothing of whether a dopant dissolves or is shallow.", "The remaining notes are on the crystal's structure and ground state.", "Another structure of this formula, one from our own calculations in space group I-4, lies 12 meV per atom below the crystal.", "r²SCAN+rVV10 puts Cu's and Ag's filled d levels too high, so such a compound's gap is typically 0.6 to 1.1 eV too narrow, and can close."], "structure": {"cell": {"a": 5.805, "c": 12.01}, "sites": [["Ag", "4d", 0, 0.5, 0.25], ["Cd", "2a", 0, 0, 0], ["Si", "2b", 0, 0, 0.5], ["Se", "8i", 0.2217, 0.2217, 0.3846]], "relaxed_in": "r²SCAN+rVV10", "starting_structure": "a calculated one, made by putting other elements into a structure from the Materials Project or the Crystallography Open Database and relaxing it with the learned potential PET-OMat"}, "values": {"host_band_gap_eV": 1.4, "p_type_limit_above_valence_band_eV": 0.19, "n_type_limit_below_conduction_band_eV": 0.55, "growth_for_these_limits": "the best for each doping"}, "ground_state": {"method": "r²SCAN+rVV10", "program": "our DFT code", "energy_above_hull_meV_per_atom": 30, "magnetic_order": "none"}, "notes_on_the_results": {"notes": ["The limits are from vacancies of Ag, Cd, Si and Se; the vacancy of a whole SiSe₄ ion; interstitial Ag, Cd, Si and Se; the antisites Se on Ag, Se on Cd, Se on Si, Ag on Se, Cd on Se, Cd on Ag, Si on Ag, Si on Cd, Ag on Cd, Cd on Si and Si on Se. Net charges are in brackets, with any spin. With its electrons paired, each is taken at its usual charges, or, if it has none, at growing charges of both signs, up to one that is too great for it, and beyond 4 only as far as its ions' full charges lead. Unpaired electrons are tried where one of those states has a level for them. A listed state needn't be the defect's stable one anywhere in the gap, and at a high charge may include carriers that the host traps beside it. No molecular ion was calculated as an interstitial. The supercell has 48 atoms, and its images lie 11.0 Å apart. There, at one mean-value k-point, away from Γ, VASP relaxed 67 defect structures with PBEsol, and then, with r²SCAN+rVV10, each defect's best at each charge that it held. A relaxation stops, often at its first step in the second functional, once it is predicted to gain under 4 meV more in the first or 8 meV in the second, and that gain is counted. One that runs out of steps may have up to 50 meV left. The size correction (after Kumagai and Oba) uses a static permittivity of 9.1 to 10.7 by axis.", "Aligned by the mean electrostatic potential, HSE06's valence-band top lies 0.38 eV below r²SCAN+rVV10's, and its conduction-band bottom 0.26 eV above r²SCAN+rVV10's, whose gap is 0.76 eV with the supercell's settings. The chemical potentials are bounded by the crystal's competing phases, calculated in our DFT code with r²SCAN+rVV10 at 0 K. Any lower form of its own formula is ignored. These energies put the crystal 30 meV per atom above its competing phases of other formulas, which is within the functional's error, so it is taken as level with them, which narrows the chemical potentials' range or fixes them.", "p-type limit: 0.19 eV, counted from the valence-band top into the gap. With the Fermi level there, Cd on Ag (+) costs nothing. By HSE06's edges that is too near the edge to tell whether p-type doping is hindered. This is with chemical potentials, counted from the elements at 0 K, of −0.24 eV for Ag, −1.50 eV for Cd, −1.51 eV for Si and 0.00 eV for Se, in equilibrium with elemental Se, solid SiSe₂ (structure by analogy), solid Ag₈SiSe₆ from Alexandria and solid Cd₄SiSe₆ from the Materials Project. The limit depends on how stable solid SiSe₂ and solid Ag₈SiSe₆ really are, for which only a predicted structure was used.", "In that growth, with the Fermi level at the valence-band top, the formation energies, in the order in which the donors would pin it, are −0.19 eV for Cd on Ag (+), 1.53 eV for Si on Ag (3+), 0.51 eV for interstitial Ag (+), 1.05 eV for Si on Cd (2+), 1.34 eV for interstitial Cd (2+), 0.71 eV for Se on Ag (+), 2.64 eV for Ag on Se (3+), 1.85 eV for the Se vacancy (2+), 2.07 eV for Si on Ag (2+, spin 1/2), 2.09 eV for Se on Si (2+), 1.10 eV for Se on Cd (+, spin 1/2), 1.21 eV for Se on Si (+, spin 1/2), 2.56 eV for interstitial Si (2+), 2.76 eV for Ag on Se (2+, spin 1/2), 2.95 eV for Cd on Se (2+), 1.59 eV for Si on Cd (+, spin 1/2), 2.10 eV for interstitial Cd (+, spin 1/2), 2.24 eV for Ag on Se (+), 2.50 eV for the Se vacancy (+, spin 1/2), 3.27 eV for Cd on Se (+, spin 1/2) and 3.53 eV for interstitial Si (+, spin 1/2). Where a defect costs more at a greater charge, by these energies it never takes that charge with the Fermi level in the gap. For the SiSe₄ vacancy (4+) there is only a rough estimate from PBEsol, by which it would pin the Fermi level later. Cd on Ag (+) has 4 Se at 2.67 Å, where Ag had 4 Se at 2.62 Å.", "n-type limit: 0.55 eV, counted from the conduction-band bottom into the gap. With the Fermi level there, the Ag vacancy (−) costs nothing. This is with chemical potentials, counted from the elements at 0 K, of 0.00 eV for Ag, −1.01 eV for Cd, −0.54 eV for Si and −0.48 eV for Se, in equilibrium with elemental Ag, solid SiSe₂ (structure by analogy), solid Ag₈SiSe₆ from Alexandria and solid Cd₄SiSe₆ from the Materials Project.", "In that growth, with the Fermi level at the conduction-band bottom, the formation energies, in the order in which the acceptors would pin it, are −0.55 eV for the Ag vacancy (−), −0.44 eV for Ag on Cd (−), −0.28 eV for the Cd vacancy (2−), 0.66 eV for Cd on Si (2−), 2.89 eV for the Si vacancy (4−), 1.48 eV for the Se vacancy (2−), 2.29 eV for the Si vacancy (3−, spin 1/2), 0.77 eV for the Cd vacancy (−, spin 1/2), 2.95 eV for the Se vacancy (3−, spin 1/2), 1.10 eV for Cd on Si (−, spin 1/2), 1.38 eV for the Se vacancy (−, spin 1/2), 2.79 eV for Si on Se (2−), 2.86 eV for Cd on Se (2−), 1.51 eV for Ag on Se (−), 2.15 eV for Si on Se (−, spin 1/2), 2.18 eV for interstitial Se (−, spin 1/2) and 2.75 eV for Cd on Se (−, spin 1/2). Where a defect costs more at a greater charge, by these energies it never takes that charge with the Fermi level in the gap. For interstitial Se (2−), Ag on Se (3−) and Ag on Se (2−) there is only a rough estimate from PBEsol, by which each would pin the Fermi level later. Around the Ag vacancy (−), its 4 nearest Se (at first 2.62 Å away) move about 0.25 Å inwards.", "Interstitial Si (4+), interstitial Si (3+), Se on Ag (3+), Se on Ag (2+), Se on Cd (4+), Se on Cd (2+), Se on Cd (3+), Cd on Se (4+) and Cd on Se (3+) are left out, since each doesn't hold that charge here, and takes electrons from the valence band or from distant atoms. Cd on Se (4−) is left out, since it doesn't hold that charge here, and gives electrons to the conduction band or to distant atoms. Whether a defect holds a charge was tested only in PBEsol or r²SCAN, so a state that is left out might be held with the Fermi level between r²SCAN's band edge and HSE06's. The p-type limit lies beyond r²SCAN's own band edge, so such a state could pin the Fermi level sooner. A hole or an electron in a wide orbital that is made of a band's own states is taken to move with that band's edge from r²SCAN to HSE06. The formation energies above include that change, which is 0.38 eV for Se on Cd (+, spin 1/2), 0.76 eV for Se on Si (2+), 0.38 eV for Ag on Se (2+, spin 1/2), 0.26 eV for the Se vacancy (3−, spin 1/2) and 0.38 eV for the Cd vacancy (−, spin 1/2)."]}, "run_times": {"this_property": ["Our DFT code, r²SCAN single point, 2 runs (8 atoms): 8 s (200 k-points) and 9 s (75 k-points) on 4 vCPUs.", "Our DFT code, r²SCAN single point with band energies, 3 runs (8 atoms): from 7 s (5×5×5 k-mesh, bands at 4 k-points) to 16 s (147 k-points, bands at 71 k-points) on 4 vCPUs, summing to 34 s.", "Our DFT code, HSE06 single point with band energies (8 atoms, 75 k-points, bands at 2 k-points): 79 s on 16 vCPUs (Intel Xeon).", "Our DFT code, r²SCAN DFPT Γ-point phonons, permittivity and Born charges with their ground state (8 atoms, 147 k-points, 8×8×8 k-mesh for the density and further k-points of its own for the field's response): 8.8 min on 4 vCPUs (Intel Xeon Platinum 8259CL).", "pydefect, finite-size charge corrections, 108 runs: 2 to 3 s each on 4 vCPUs (Intel Xeon), summing to 3.8 min.", "Its runs, timed or not, include those on the perfect crystal, and any on an element, but not those behind its hull of competing phases."]}}